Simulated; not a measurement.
{"step": "SiH3F* → SiH2F* + H*", "face": "hexagonal MoSi₂(10-11)", "about": "Part of a network of reactions for the thermal atomic layer deposition of MoSi2 on itself. The slab was cut from the crystal at rev-vdW-DF2's lattice (a = 4.612, c = 6.600 Å), and is 6.8 Å thick, with its lowest 45% of atoms held and Si outermost. In rev-vdW-DF2 it had the lowest surface energy, by only 0.7%, of 24 endings of 6 low-index faces that aren't polar, each in its smallest cell, at chemical potentials midway between those of the film's equilibria with its two neighbouring solids. In rev-vdW-DF2's tests of this slab with Cl, CO and an adatom, a finer k-mesh than the energies' moved an energy of adsorption by up to 0.02 eV (1.5%), a wider cell (where the site was the same) by 0.02 eV (1.3%), and more held layers by 0.03 eV (2.0%), where the percentages are of those energies' mean size. The solid MoSi2 of a cycle's reactions is the usual form, against which this one's static energy is +0.028 eV an atom in rev-vdW-DF2. The film is taken to be this form of the crystal, though it may grow in another, or be amorphous.", "method": "Plane-wave PAW DFT in our DFT code. rev-vdW-DF2 made the structures and vibrations, from starts that learned potentials proposed, and r²SCAN+rVV10, optB88-vdW and RPBE are single points on those structures. optB88-vdW is close kin to rev-vdW-DF2, so their agreement shows little, and RPBE has no dispersion, so it binds large fragments too weakly. A star marks what is adsorbed. Each fragment is alone in its cell on a clean face, where a film that grows is crowded and rough. Energies are electronic, with no zero-point energy unless they say so. The slab is Mo18Si42, with its lowest 27 atoms held, in a cell of 1.07 nm² by 25 Å, with a dipole correction. Its k-mesh is 2×2 shifted for structures and 3×3 for energies, which are extrapolated from a Gaussian smearing of 0.2 eV. Each energy had a search for lower electronic states. rev-vdW-DF2's also tested for a magnet, and the other methods have spin only where it found one. Wavenumbers are with the slab held still, so by the reduced mass the stretch of a bond to one of its atoms is too low, by up to about half where that atom is much the lighter. Reactants and products are each at their lowest found, and apart, from runs that aren't among those timed here. For a metal complex that any cycle doses, a whole silane, H2, O2, O3 and N2O, that is only among the forms in which it lands from the gas. Free molecules and solids were relaxed in rev-vdW-DF2 too, in cells and meshes of their own, and each method has one cutoff for them and the slab. Atoms count as bonded within 1.22 times the sum of their covalent radii plus 0.1 Å, and hollows of different stacking aren't told apart.", "search": "The learned potential PET-MAD began 18 scans and 40 guesses with the bonds half made, and refined the lowest, which it also tried at 24 other places. Another learned potential climbed from 32 copies of the lowest tops. DFT tried 2 of the lowest paths, and a lower one may exist. Moves between sites and conformers are taken to be faster than the step. One calculator jumped between all these structures, which is the likely cause of any warning on its trajectory's energy.", "known_errors": ["Against 15 barriers of small molecules on Ru, Rh, Ir and NiAl, derived from measurements (three are those of functionals that match molecular beams, one of them RPBE), the mean absolute error was 0.41 eV (46% of the mean size) in rev-vdW-DF2, 0.50 (55%) in r²SCAN+rVV10, 0.35 (39%) in optB88-vdW and 0.16 (18%) in RPBE. On average rev-vdW-DF2 put the 7 from the gas 0.56 eV (77%) too low, the 5 splittings on the surface 0.29 eV (31%) too low and the 3 recombinations 0.28 eV (22%) too high. In rev-vdW-DF2, 29 differences between them of over 0.2 eV (0.87 on average) were 58% off, and 86% had the right sign. So rev-vdW-DF2 missed our pass mark (0.2 eV and 25%, with differences under 50% off and 85% right in sign). RPBE met it. Trends between faces are barely tested. No measured case had a halogen, a precursor or a large ligand, or was on Mo or a silicide.", "A random 162 steps were searched again on PET-MAD alone, about three times as hard and from another seed. In rev-vdW-DF2 its top was over 0.1 eV lower (about 14% of a typical barrier) in 24, and that much higher in 11. Only 10 of the lower ones were converged saddles that lead to the products, and those were at most 0.5 eV lower.", "As a test of the program alone, VASP made r²SCAN+rVV10 single points on the same structures for 1099 steps of smaller fragments without spin. Its barriers differed from our DFT code's by a mean 0.004 eV (0.6% of their mean size), and by at most 0.03."], "outcome": "The top is a saddle that was converged on DFT's forces, with a negative curvature along its mode. DFT relaxations from its two sides gave the structures before and after it. Those could stop at 0.05 eV/Å, so either may be a shelf and no true minimum. The saddle's mode hardly changes the reacting Si–H distance, so it's mainly another motion, such as a turn, a slide or an approach to the slab.", "top_above_the_reactants_eV": {"rev-vdW-DF2": 0.23, "r²SCAN+rVV10": 0.24, "optB88-vdW": 0.27, "RPBE": 0.33, "range": "0.10 eV, 37% of their mean size (0.04 eV without RPBE)"}, "top_above_the_free_molecule_eV": {"rev-vdW-DF2": -0.03, "r²SCAN+rVV10": -0.03, "optB88-vdW": -0.04, "RPBE": 0.43, "range": "0.47 eV, 355% of their mean size (0.01 eV without RPBE)", "signs": "differ, but only by RPBE's"}, "reaction_energy_eV": {"rev-vdW-DF2": -0.93, "r²SCAN+rVV10": -1.14, "optB88-vdW": -0.75, "RPBE": -0.5, "range": "0.64 eV, 77% of their mean size (0.39 eV without RPBE)", "signs": "agree"}, "rates": {"about": "By transition-state theory, at kT/h over the highest in free energy of the top and the two sides, with no tunnelling, diffusion or count of equivalent paths. Where two fragments meet, a constant is per site, and is to be multiplied by both coverages. The adsorbate's atoms vibrate harmonically on a rigid slab, with imaginary modes and those under 50 cm⁻¹ raised to that, which understates the entropy of what is loosely bound.", "°C": [200, 300, 400], "forward": {"rev-vdW-DF2_zero_point_change_to_the_top_eV": -0.02, "rev-vdW-DF2_prefactor_over_the_top_at_300_°C_per_s": "5.1e+11", "log10_rate_constant_per_s": {"rev-vdW-DF2": [9.4, 9.8, 10.1], "r²SCAN+rVV10": [9.4, 9.8, 10.0], "optB88-vdW": [9.0, 9.5, 9.8], "RPBE": [8.4, 9.0, 9.4], "range": [1.0, 0.8, 0.7], "range_without_RPBE": [0.4, 0.3, 0.3]}}, "backward": {"rev-vdW-DF2_zero_point_change_to_the_top_eV": 0.03, "rev-vdW-DF2_prefactor_over_the_top_at_300_°C_per_s": "8.0e+13", "log10_rate_constant_per_s": {"rev-vdW-DF2": [1.2, 3.5, 5.1], "r²SCAN+rVV10": [-1.1, 1.6, 3.4], "optB88-vdW": [2.7, 4.7, 6.1], "RPBE": [4.7, 6.4, 7.5], "range": [5.8, 4.8, 4.1], "range_without_RPBE": [3.8, 3.1, 2.7]}}, "from_the_gas": {"about": "Of an ideal gas that is trapped at every collision, and then either leaves or takes this step, on 15 sites a nm².", "collisions_per_site_and_s_at_10_Pa": [11000.0, 10000.0, 9600.0], "log10_chance_per_collision": {"rev-vdW-DF2": [-3.0, -2.9, -2.8], "r²SCAN+rVV10": [-3.0, -2.9, -2.8], "optB88-vdW": [-2.8, -2.8, -2.7], "RPBE": [-7.9, -6.9, -6.2], "range": [5.1, 4.1, 3.5], "range_without_RPBE": [0.2, 0.1, 0.1]}}}, "in_rev-vdW-DF2": {"apart": {"SiH3F*": "no bond to the slab", "SiH2F*": "Si to 2 Mo and 1 Si; H to 1 Mo", "H*": "H to 1 Mo and 1 Si"}, "along_the_path": {"before": {"eV_against_the_top_on_the_structures_mesh": -0.22, "parting_Si2–H4_Å": 1.49, "bonded": "no bond to the slab"}, "top": {"eV_against_the_top_on_the_structures_mesh": 0.0, "parting_Si2–H4_Å": 1.52, "bonded": "no bond to the slab"}, "after": {"eV_against_the_top_on_the_structures_mesh": -0.73, "parting_Si2–H4_Å": 2.22, "bonded": "Si to 1 Mo and 2 Si; H to 1 Mo and 1 Si"}}, "at_the_top": {"bonds_to_the_slab_Å": "none, and the nearest contact is 2.37 Å", "own_bonds_Å": {"F1–Si2": 1.61, "Si2–H3": 1.49, "Si2–H4": 1.52, "Si2–H5": 1.49}, "bader_charge_e": -0.04, "bader_charges_e": {"F1": -0.85, "Si2": 2.77, "H3": -0.65, "H4": -0.66, "H5": -0.65}, "work_function_eV": {"clean": 5.07, "with_it": 5.13}, "largest_move_of_a_slab_atom_Å": 0.16, "wavenumbers_cm-1": "56i 37 49 81 146 251 698 741 828 840 857 895 1901 2129 2181", "structure_Å": "F1 0.00 0.00 3.57; Si2 0.31 1.07 2.41; H3 1.78 1.05 2.13; H4 -0.43 0.61 1.17; H5 -0.18 2.40 2.84"}}, "notes": ["SiH3F* is taken as it lands from the gas, with no full bond from its Si to the slab. A form with one may be much lower, and may be the one in which it lands on another face.", "In RPBE the reactant lies above the free molecule at this structure, so that method's rates here mean little."], "doubts": ["Some of these results are doubtful; see the notes after them."], "notes_on_the_results": {"doubts": ["SiH2F* moves an atom of the slab by 0.94 Å, so it doesn't simply lie on the face as that was cut.", "SiH2F* has a pose 0.16 eV lower in rev-vdW-DF2 that counts as broken, though its Si–H distance is only 2.20 Å, so its energy depends on where a bond is taken to end."]}, "run_times": ["a search for a fragment's poses with the learned potential PET-MAD (65 atoms): 157 s on 16 vCPUs (AMD EPYC).", "a search for a step's saddles with the learned potential PET-MAD (65 atoms): 1,061 s on 16 vCPUs (AMD EPYC).", "rev-vdW-DF2 search for a saddle and its ends in our DFT code, with the learned potential PET-MAD choosing the steps, 2 runs (65 atoms): 655 to 710 s each on 16 vCPUs (Intel Xeon).", "rev-vdW-DF2 relaxation of a slab in our DFT code (60 atoms): 35 s on 16 vCPUs (Intel Xeon).", "rev-vdW-DF2 single point on a slab in our DFT code, with a search for lower electronic states, 3 runs (60 to 65 atoms): 21 to 159 s each on 16 vCPUs (AMD EPYC, Intel Xeon).", "r²SCAN+rVV10 single point on a slab in our DFT code, with a search for lower electronic states, 2 runs (60 to 65 atoms): 94 to 213 s each on 16 vCPUs (Intel Xeon).", "optB88-vdW single point on a slab in our DFT code, with a search for lower electronic states, 2 runs (60 to 65 atoms): 26 to 38 s each on 16 vCPUs (AMD EPYC, Intel Xeon).", "RPBE single point on a slab in our DFT code, with a search for lower electronic states, 2 runs (60 to 65 atoms): 33 to 46 s each on 16 vCPUs (Intel Xeon).", "searches for saddles and their ends with a learned potential, and not DFT (65 atoms): 16 s on one shared H100.", "rev-vdW-DF2 force constants of an adsorbate by finite differences in our DFT code (65 atoms): 230 s on 16 vCPUs (AMD EPYC)."]}